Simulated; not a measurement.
{"formula": "MnCu7", "space_group": "Fm-3m", "property": "surface energy and work function", "of": {"face": "(1 1 0)", "terminations": ["4 Cu, with MnCu3 at 1.28 Å beneath it as cut", "MnCu3, with 4 Cu at 1.28 Å beneath it as cut"]}, "method": {"name": "r²SCAN on a slab", "program": "dft", "known_error": "In our r²SCAN tests on four faces of Fe and Ni, work functions were 0.25 to 1.0 eV too low, and Fe's mean surface energy matched measurement; other magnets' are untested."}, "notes": ["The slab was started in the crystal's magnetic order, and no other was tried at the face.", "The surface stress is rough: in our test on one face of a metal, it went from 0.8 to 1.9 N/m with the mesh and the thickness.", "The moments are sizes, for each element's outermost atoms, however deep those lie. Each is within a sphere whose radius is about 0.4 of its atom's shortest bond, so a change in that bond at the face changes the value by that alone.", "The cut breaks 48.3 Cu–Cu (2.56 to 2.57 Å) and 16.1 Mn–Cu (2.56 to 2.57 Å) bonds per nm², for the two new faces together.", "The slab's two sides differ, so its energy and stress are their means, and any pair of numbers is in the order of the terminations.", "The slab is bare and stoichiometric. A learned potential (PET-OMat) chose its cut and starting positions, from which r²SCAN relaxed it, with its middle held. A reconstruction may have been missed, and no other thickness was tried.", "The remaining notes are on the crystal's structure and ground state.", "r²SCAN can give a metal moments that are too large, or that the real one lacks, and can choose the wrong order."], "caution": "The crystal's structure or ground state is in some doubt; see the notes after the results.", "values": {"mean_surface_energy_J_per_m2": 1.74, "work_function_eV": [4.54, 4.06], "mean_tensile_surface_stress_averaged_over_directions_N_per_m": 1.7, "outer_atoms_move_out_from_slab_middle_A": [{"Cu": -0.09}, {"Cu": -0.13, "Mn": 0.15}], "moment_within_spheres_of_topmost_atoms_μB": [{"Mn": 3.98}, {"Mn": 4.25}], "their_moment_within_spheres_in_the_crystal_μB": [{"Mn": 3.89}, {"Mn": 3.89}]}, "structure": {"cell": {"a": 7.248}, "sites": [["Mn", "4a", 0, 0, 0], ["Cu", "4b", 0.5, 0.5, 0.5], ["Cu", "24d", 0, 0.25, 0.25]], "relaxed_in": "r²SCAN", "starting_structure": "an ordered model of a disordered alloy, made by putting other elements into a structure from the Materials Project or the Crystallography Open Database and relaxing it with the learned potential PET-OMat", "slab": {"atoms": 32, "thickness_A": 10.2, "surface_cell": {"a": 5.11, "b": 7.28, "gamma": 90.0}}}, "ground_state": {"method": "r²SCAN", "program": "dft", "energy_above_hull_meV_per_atom": 37, "magnetic_order": "antiferromagnetic"}, "notes_on_the_results": {"notes": ["Another cut of this face gives 1.75 J/m².", "The remaining notes are on the crystal's structure and ground state.", "In its magnetic order, a distortion strains the crystal by up to 0.5%, which is averaged out in the structure that is given."]}, "run_times": {"this_property": ["The learned potential PET-OMat, first guess at the structure, which DFT may not use (16 atoms): 10 s on 4 vCPUs (AMD EPYC).", "The learned potential PET-OMat, screening and relaxations of candidate slabs, 3 runs (at most 96 atoms): from 29 s (1 face) to 78 s (6 faces) on 16 vCPUs, summing to 2.3 min.", "r²SCAN relaxation in a fixed cell, 4 runs (spin-polarised, cell with vacuum, 4 steps): from 67 s (32 atoms, 64 k-points) to 4.4 min (48 atoms, 40 k-points) on 16 vCPUs (AMD EPYC), summing to 9.5 min.", "r²SCAN single point, 5 runs (spin-polarised): from 64 s (16 atoms, 1,144 k-points) to 4.7 min (48 atoms, 77 k-points, cell with vacuum) on 16 vCPUs, summing to 11 min.", "r²SCAN single point (16 atoms, 1,232 k-points, spin-polarised): 6 s on one H100 GPU.", "r²SCAN single point (16 atoms, 1,089 k-points, spin-polarised): 3.3 min on 4 vCPUs (Intel Xeon Platinum 8375C).", "Together these used 6.3 vCPU-hours and 6 s of an H100.", "These runs were for 4 cuts of its faces together."]}}